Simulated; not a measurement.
{"formula": "Ti2CuSi4", "space_group": "Cmcm", "property": "plasma frequency and Fermi velocity", "method": {"name": "r²SCAN", "program": "The DFT code and BoltzTraP2 26.3.1", "known_error": "In our tests on 28 metals, its plasma frequencies missed the measured ones by 13% in the median and were mostly too high, most of all in the magnets Fe and FeSn, at 1.7 and 2.6 times the measured."}, "notes": ["BoltzTraP2 interpolated the bands from 1448 irreducible k-points. The sums over the Fermi surface are at 300 K, without spin–orbit coupling. The plasma frequency is Drude's, unscreened. All electrons are taken to have one mean free path λ, which isn't calculated. Correlations that make electrons heavier are left out."], "values": {"plasma_frequency_eV": 2.83, "rms_fermi_velocity_1e5_m_per_s": 3.75, "resistivity_times_mean_free_path_1e-16_ohm_m2": 24.9, "lowest_plasma_frequency_eV": 1.7, "highest_plasma_frequency_eV": 3.38, "resistivity_times_mean_free_path_along_best_axis_1e-16_ohm_m2": 17.7, "resistivity_times_mean_free_path_along_worst_axis_1e-16_ohm_m2": 59.1}, "structure": {"cell": {"a": 3.551, "b": 30.645, "c": 3.563}, "sites": [["Ti", "4c", 0, 0.045, 0.25], ["Ti", "4c", 0, 0.3256, 0.25], ["Cu", "4c", 0, 0.75, 0.25], ["Si", "4c", 0, 0.1981, 0.25], ["Si", "4c", 0, 0.474, 0.25], ["Si", "4c", 0, 0.6109, 0.25], ["Si", "4c", 0, 0.8892, 0.25]], "relaxed_in": "r²SCAN", "starting_structure": "a calculated one, made by putting other elements into a structure from the Materials Project or the Crystallography Open Database and relaxing it with the learned potential PET-OMat"}, "ground_state": {"method": "r²SCAN", "program": "dft", "energy_above_hull_meV_per_atom": 0, "magnetic_order": "none"}, "notes_on_the_results": {"notes": ["The plasma frequency is 3.38 eV along a, 3.12 along c and 1.70 along b, with a root mean square of 2.83. On their own k-mesh, these sums have 0.30 states per eV and atom at the Fermi level.", "The resistivity times λ is 17.7 × 10⁻¹⁶ Ω m² along a, 21.2 along c and 59.1 along b, with a harmonic mean of 24.9."]}, "run_times": {"this_property": ["r²SCAN single point with band energies, 8 runs (14 atoms, 432 k-points): from 17 s (bands at 112 k-points) to 28 s (bands at 724 k-points) on 16 vCPUs (AMD EPYC), summing to 3.1 min.", "BoltzTraP2, band interpolation and Boltzmann transport, 4 runs (14 atoms, 6 bands): from 3 s (112 irreducible k-points) to 10 s (1,448 irreducible k-points) on 4 vCPUs, summing to 23 s.", "Together these used 51 vCPU-minutes."]}}